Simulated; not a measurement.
{"material": "amorphous SiO₂/largely crystalline HfO₂ with an oxide layer of 50% B and 50% Mo", "family": "dipole layers between amorphous silica and largely crystalline hafnia", "design": {"dopant": "Mo", "codopant": "B", "share": 50}, "added_cations_1e14_per_cm2": {"B": 3.63, "Mo": 3.63}, "method": "Learned potentials made this structure. NEP89 quenched the two films, and PET-MAD relaxed them, and then, with every mass set to 25 u, melted the middle of the stack at 5000 K, held it at 3200 K for 4.5 ps, cooled it to 1400 K in 9 ps and then to 100 K, and relaxed it. r²SCAN at 500 eV (PAW, Γ point, dipole correction) then relaxed it for up to 12 steps, towards 0.12 eV/Å. Atoms tagged 0 stayed where the potentials put them, and those tagged 2 moved as one body. The undoped stacks' and crystalline oxides' values were calculated beforehand in the DFT code, with the same PAW files. A threshold shift is the vacuum step of a blank, which is the same stack with a layer of HfO₂, less this stack's.", "check_against_measurements": "This method missed its check: for six elements, differences between mean shifts were 0.32 V off, where 0.25 was allowed and predicting no change gives 0.44. That supports a large change's direction, and not its size. The other quantities are unchecked. No measured shift was compared for B. No measured shift was compared for Mo.", "limits": "There is no silicon channel, gate metal or fixed charge, and the layer was put at the interface by hand. The potentials have no explicit long-range electrostatics. PET-MAD's energies favour large dipoles more than r²SCAN's do, so it probably exaggerates differences between layers. The slab's free faces can set its gap. The melt's height is fixed by an assumed volume for each oxide, which the added thickness mostly repeats.", "note": "This is one small glass. Its step scatters from glass to glass by 0.6 to 1.2 V, depending on the layer, so only the mean of many is a prediction. A state's shares are as the DFT code divides it among the atoms, and another division would give other shares.", "zero_of_the_shifts": "The blank only adds HfO₂ to HfO₂, which should shift nothing, yet its vacuum step lies 0.26 ± 0.05 V from that of the stack with no layer, for an unknown cause. So the zero of these shifts is unsure by about that much, and those from the blank were mostly more negative than the measured ones. This layer's mean shift is negative from the blank and positive from the stack with no layer, so the calculation doesn't show which way it moves a threshold.", "threshold_shift_of_all_cells_V": {"mean": -0.224, "standard_error": 0.072, "cells": 122, "mean_from_the_stack_with_no_layer": 0.048}, "r2SCAN": {"vacuum_step_hafnia_less_silica_eV": -2.019, "slab_gap_eV": 3.198, "highest_filled_state_shares": {"O": 0.96, "Si": 0.0, "Hf": 0.04, "Mo": 0.0, "B": 0.0}, "lowest_empty_state_shares": {"O": 0.38, "Si": 0.01, "Hf": 0.05, "Mo": 0.56, "B": 0.01}, "threshold_shift_V": 0.096, "largest_force_left_eV_per_angstrom": 0.091, "dopants": {"B": {"effective_coordination_number": 2.97, "oxygen_bond_angstrom": 1.372, "share_of_its_oxygens_on_Si": 0.0, "share_of_its_oxygens_on_Hf": 0.83}, "Mo": {"effective_coordination_number": 3.97, "oxygen_bond_angstrom": 1.773, "share_of_its_oxygens_on_Si": 0.12, "share_of_its_oxygens_on_Hf": 0.53}}, "Si_O_Si_bridges": 46, "oxygens_on_one_Si": 4, "O_O_bonds": 0}, "structure_from_the_learned_potentials": {"cell_angstrom": [10.5, 10.5, 30.0], "elements": "O O O O O Si O Si O O O O Si O Si O Si O Si O O O O Si O Si Si Si O Si O O O Si O Si Si O Si Si O O Si O O Si O Si O O O O O O O Si Si O O O O Si O O O O O O Si O O Si O O O O Hf O Hf Hf Hf Hf O O O O O O O Hf O O O O O O Hf O Hf Hf O O O O O O Hf O O O O Hf O Hf O O O Hf O Hf O O O O Hf O O O O O Hf Hf Hf O O Hf Hf O O Hf O Hf Hf Hf Mo O Mo Mo B O O O O O O B O O O O O O O O B O O O Mo B", "tags": "11101000101010011001111111101001000111111101001000110011101000000100001011211122222121222121112122121111212211212121222222112212221211111211211211111111111111111111111111", "positions_angstrom": [[4.318, 1.631, 10.657], [2.606, 7.657, 9.973], [5.748, 5.902, 11.503], [7.817, 4.798, 8.127], [0.088, 4.226, 12.235], [1.522, 1.25, 6.377], [5.402, 3.393, 7.871], [4.64, 0.647, 6.508], [6.025, 10.286, 12.834], [2.52, 8.545, 5.557], [4.058, 4.633, 9.905], [1.077, 5.396, 6.857], [4.523, 0.393, 9.615], [9.558, 6.74, 8.089], [8.636, 4.002, 6.971], [9.549, 0.986, 9.56], [3.002, 7.667, 11.553], [3.071, 0.876, 6.263], [10.462, 2.067, 8.73], [4.359, 8.437, 11.924], [1.856, 8.519, 12.288], [7.592, 6.747, 9.865], [3.997, 1.552, 13.404], [9.751, 5.476, 11.659], [0.034, 1.56, 11.974], [0.248, 8.401, 12.288], [5.751, 9.196, 11.699], [1.106, 8.886, 6.274], [8.25, 5.766, 12.282], [4.436, 5.568, 5.876], [0.708, 10.421, 5.814], [0.67, 2.973, 9.881], [4.964, 9.688, 5.874], [10.241, 6.297, 6.669], [1.336, 2.779, 5.771], [7.369, 0.63, 13.192], [4.373, 5.103, 11.421], [8.03, 0.958, 11.722], [3.812, 2.36, 12.039], [9.513, 0.596, 11.16], [3.192, 6.093, 11.939], [9.536, 5.054, 10.114], [2.011, 4.146, 6.403], [10.0, 9.551, 11.406], [1.316, 8.785, 7.901], [4.153, 4.334, 8.355], [2.288, 2.846, 11.908], [5.995, 3.208, 6.346], [0.04, 7.7, 5.891], [4.352, 5.691, 7.496], [10.471, 6.912, 11.712], [4.434, 7.587, 14.973], [7.597, 3.036, 6.24], [9.241, 5.176, 6.002], [3.053, 10.184, 9.503], [0.759, 2.923, 11.492], [7.15, 6.634, 11.417], [9.753, 3.099, 7.712], [6.987, 8.16, 11.874], [5.626, 4.54, 5.481], [3.855, 8.33, 7.796], [4.02, 8.399, 6.166], [4.667, 7.1, 5.43], [5.421, 1.825, 5.742], [1.115, 1.322, 7.922], [5.644, 9.893, 10.236], [2.792, 3.655, 7.757], [5.012, 0.698, 8.092], [2.661, 8.774, 8.818], [3.067, 4.83, 5.362], [4.612, 3.762, 12.269], [8.626, 5.834, 9.057], [8.112, 7.493, 14.722], [5.529, 5.571, 20.849], [2.188, 1.961, 24.637], [5.801, 8.092, 17.418], [4.094, 9.431, 20.565], [2.514, 5.685, 15.171], [7.438, 8.359, 24.21], [2.186, 5.772, 23.115], [0.438, 8.36, 24.213], [0.438, 3.108, 24.212], [7.438, 6.886, 22.822], [6.504, 5.486, 15.76], [0.437, 9.61, 22.628], [6.785, 5.374, 18.695], [0.438, 1.637, 22.823], [5.689, 7.214, 24.636], [0.438, 4.36, 22.63], [5.728, 1.687, 19.379], [9.186, 9.653, 24.584], [2.655, 2.496, 20.172], [2.355, 5.362, 20.919], [0.486, 0.287, 15.181], [9.187, 1.961, 24.636], [9.749, 1.219, 18.727], [3.938, 8.358, 24.214], [7.437, 1.636, 22.822], [4.986, 1.616, 15.092], [5.687, 5.772, 23.114], [7.708, 7.856, 19.289], [7.147, 0.253, 18.869], [2.055, 3.846, 17.207], [5.85, 8.341, 20.805], [2.187, 7.212, 24.639], [9.641, 9.485, 19.553], [5.687, 0.523, 23.112], [9.188, 7.212, 24.638], [5.756, 0.289, 20.975], [3.842, 7.914, 19.41], [3.936, 4.358, 22.631], [9.554, 7.837, 18.358], [7.437, 9.609, 22.626], [5.695, 7.08, 19.216], [3.936, 9.608, 22.629], [7.423, 2.933, 19.025], [2.185, 9.654, 24.587], [2.187, 0.523, 23.113], [0.438, 6.887, 22.823], [9.188, 0.524, 23.111], [5.688, 1.963, 24.637], [5.687, 4.404, 24.589], [3.926, 0.631, 19.277], [4.622, 3.652, 15.711], [7.438, 3.108, 24.213], [3.938, 1.636, 22.823], [9.384, 4.597, 15.053], [3.937, 6.885, 22.826], [7.435, 4.359, 22.629], [2.185, 4.403, 24.589], [7.487, 9.53, 20.477], [9.188, 5.773, 23.114], [7.226, 4.361, 20.466], [0.326, 6.658, 19.164], [4.313, 5.765, 17.461], [6.105, 4.035, 17.331], [3.919, 4.075, 20.558], [9.187, 4.402, 24.586], [1.733, 0.626, 17.856], [8.09, 1.451, 17.418], [5.688, 9.654, 24.586], [0.406, 5.139, 20.388], [0.83, 2.384, 17.892], [3.938, 3.108, 24.214], [8.165, 6.012, 15.531], [8.965, 0.639, 20.95], [9.771, 9.639, 15.182], [3.304, 4.794, 16.35], [9.579, 0.335, 19.77], [6.831, 1.775, 14.19], [8.754, 6.327, 17.15], [4.685, 3.483, 18.715], [3.332, 1.204, 16.205], [6.036, 1.88, 17.151], [10.371, 8.45, 13.852], [2.706, 0.294, 16.958], [2.37, 0.222, 20.921], [8.464, 10.402, 16.373], [5.681, 2.977, 20.969], [8.545, 10.259, 13.879], [3.076, 9.422, 16.838], [8.976, 5.365, 20.955], [0.231, 3.61, 19.288], [5.438, 10.131, 15.469], [2.892, 1.17, 20.09], [10.219, 8.539, 16.618], [7.906, 3.393, 16.461], [10.008, 2.586, 16.385], [4.667, 8.727, 16.186], [9.151, 3.547, 15.908]]}, "structure_after_r2SCAN": {"cell_angstrom": [10.5, 10.5, 30.0], "elements": "O O O O O Si O Si O O O O Si O Si O Si O Si O O O O Si O Si Si Si O Si O O O Si O Si Si O Si Si O O Si O O Si O Si O O O O O O O Si Si O O O O Si O O O O O O Si O O Si O O O O Hf O Hf Hf Hf Hf O O O O O O O Hf O O O O O O Hf O Hf Hf O O O O O O Hf O O O O Hf O Hf O O O Hf O Hf O O O O Hf O O O O O Hf Hf Hf O O Hf Hf O O Hf O Hf Hf Hf Mo O Mo Mo B O O O O O O B O O O O O O O O B O O O Mo B", "tags": "11101000101010011001111111101001000111111101001000110011101000000100001011211122222121222121112122121111212211212121222222112212221211111211211211111111111111111111111111", "positions_angstrom": [[4.34, 1.616, 10.657], [2.581, 7.674, 9.99], [5.757, 5.883, 11.523], [7.817, 4.798, 8.127], [0.108, 4.245, 12.23], [1.522, 1.25, 6.377], [5.402, 3.393, 7.871], [4.64, 0.647, 6.508], [5.98, 10.279, 12.808], [2.52, 8.545, 5.557], [4.072, 4.624, 9.908], [1.077, 5.396, 6.857], [4.529, 0.381, 9.609], [9.558, 6.74, 8.089], [8.636, 4.002, 6.971], [9.549, 1.001, 9.599], [2.984, 7.646, 11.565], [3.071, 0.876, 6.263], [10.462, 2.067, 8.73], [4.344, 8.417, 11.923], [1.848, 8.472, 12.355], [7.592, 6.742, 9.873], [3.953, 1.514, 13.386], [9.758, 5.478, 11.639], [0.038, 1.586, 11.998], [0.236, 8.38, 12.315], [5.736, 9.17, 11.684], [1.106, 8.886, 6.274], [8.262, 5.752, 12.271], [4.436, 5.568, 5.876], [0.708, 10.421, 5.814], [0.672, 2.976, 9.879], [4.964, 9.688, 5.874], [10.241, 6.297, 6.669], [1.336, 2.779, 5.771], [7.317, 0.587, 13.24], [4.381, 5.086, 11.425], [8.05, 0.95, 11.816], [3.813, 2.345, 12.026], [9.519, 0.609, 11.199], [3.191, 6.07, 11.933], [9.536, 5.043, 10.104], [2.011, 4.146, 6.403], [10.013, 9.569, 11.465], [1.316, 8.785, 7.901], [4.153, 4.334, 8.355], [2.299, 2.851, 11.885], [5.995, 3.208, 6.346], [0.04, 7.7, 5.891], [4.352, 5.691, 7.496], [10.462, 6.924, 11.666], [4.219, 7.424, 14.921], [7.597, 3.036, 6.24], [9.241, 5.176, 6.002], [3.054, 10.185, 9.503], [0.766, 2.935, 11.488], [7.154, 6.621, 11.423], [9.753, 3.099, 7.712], [6.977, 8.148, 11.886], [5.626, 4.54, 5.481], [3.855, 8.33, 7.796], [4.02, 8.399, 6.166], [4.667, 7.1, 5.43], [5.421, 1.825, 5.742], [1.115, 1.322, 7.922], [5.641, 9.862, 10.22], [2.792, 3.655, 7.757], [5.012, 0.698, 8.092], [2.661, 8.774, 8.818], [3.067, 4.83, 5.362], [4.62, 3.739, 12.269], [8.626, 5.834, 9.057], [8.039, 7.254, 14.759], [5.125, 5.362, 20.852], [1.806, 1.728, 24.667], [5.468, 7.973, 17.434], [3.75, 9.231, 20.581], [2.315, 5.517, 15.152], [7.056, 8.125, 24.24], [1.804, 5.539, 23.145], [0.055, 8.126, 24.242], [0.056, 2.875, 24.242], [7.056, 6.652, 22.852], [6.32, 5.348, 15.825], [0.055, 9.377, 22.658], [6.491, 5.214, 18.751], [0.056, 1.404, 22.852], [5.307, 6.98, 24.666], [0.056, 4.127, 22.659], [5.426, 1.499, 19.384], [8.803, 9.419, 24.613], [2.176, 2.284, 19.916], [1.993, 5.123, 20.959], [0.362, 0.161, 15.224], [8.804, 1.728, 24.666], [9.552, 1.134, 18.915], [3.556, 8.125, 24.243], [7.054, 1.402, 22.852], [4.865, 1.476, 15.106], [5.305, 5.539, 23.144], [7.402, 7.724, 19.271], [6.887, 0.106, 18.904], [1.82, 3.682, 17.179], [5.518, 8.155, 20.785], [1.805, 6.978, 24.668], [9.345, 9.362, 19.606], [5.304, 0.29, 23.142], [8.805, 6.978, 24.667], [5.418, 0.086, 20.987], [3.501, 7.722, 19.424], [3.553, 4.125, 22.661], [9.269, 7.758, 18.373], [7.055, 9.376, 22.656], [5.375, 6.917, 19.19], [3.553, 9.375, 22.659], [7.126, 2.751, 19.14], [1.803, 9.42, 24.616], [1.805, 0.29, 23.143], [0.056, 6.653, 22.853], [8.805, 0.29, 23.141], [5.305, 1.729, 24.667], [5.305, 4.171, 24.618], [3.619, 0.434, 19.284], [4.43, 3.511, 15.731], [7.055, 2.874, 24.242], [3.556, 1.403, 22.853], [9.241, 4.384, 15.152], [3.555, 6.652, 22.856], [7.053, 4.126, 22.659], [1.802, 4.17, 24.619], [7.164, 9.357, 20.492], [8.806, 5.539, 23.143], [6.874, 4.178, 20.512], [0.007, 6.682, 19.334], [4.057, 5.604, 17.488], [5.874, 3.887, 17.36], [3.578, 3.882, 20.554], [8.805, 4.168, 24.616], [1.507, 0.487, 17.765], [7.924, 1.312, 17.513], [5.306, 9.42, 24.615], [0.035, 5.077, 20.429], [0.664, 2.271, 18.084], [3.555, 2.874, 24.243], [8.013, 5.797, 15.608], [8.611, 0.453, 21.031], [9.652, 9.508, 15.223], [3.08, 4.626, 16.345], [9.294, 0.196, 19.878], [6.758, 1.691, 14.279], [8.561, 6.159, 17.232], [4.406, 3.311, 18.726], [3.191, 1.062, 16.172], [5.853, 1.745, 17.166], [10.283, 8.366, 13.865], [2.483, 0.166, 16.872], [2.031, 0.076, 20.92], [8.353, 10.281, 16.48], [5.266, 2.759, 21.001], [8.414, 10.151, 13.969], [2.824, 9.282, 16.704], [8.593, 5.194, 21.005], [-0.15, 3.704, 19.171], [5.272, 9.967, 15.406], [2.526, 0.96, 20.004], [10.054, 8.38, 16.643], [7.747, 3.298, 16.622], [9.816, 2.401, 16.548], [4.427, 8.594, 16.11], [8.997, 3.375, 16.05]]}, "run_times": ["melt and quench of 2 cells with the learned potential PET-MAD, 64 runs (170 atoms): 2,168 to 5,358 s each on 4 vCPUs (AMD EPYC, Intel Xeon).", "r²SCAN relaxation, 128 runs (170 atoms): 112 to 1,341 s each on 16 vCPUs (AMD EPYC, Intel Xeon).", "HSE06 single point, 4 runs (170 atoms): 652 to 922 s each on 16 vCPUs (AMD EPYC, Intel Xeon)."]}